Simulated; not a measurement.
{"formula": "NiTiAsO6", "space_group": "P-31c", "property": "relaxed structure and formation energy", "method": {"name": "r²SCAN+U (U = 2.4 eV on Ni and 1.4 eV on Ti)", "program": "dft", "known_error": "On oxides and halides with a U in our tests, it missed measured formation enthalpies by 0.03 eV per atom and volumes by 1% on average. Its competing phases and elements may have used any of our builds. Put on one zero, their energies agreed within 0.13 meV per atom in nine of ten, but about one magnetic run in fifty ended in another state."}, "notes": ["A learned potential took the relaxation's first steps, and DFT finished it. No distortion of lower symmetry was looked for, except any that an order of spins or orbitals brings, so the crystal may be unstable against one.", "The hull is built from a list of measured and predicted phases of these elements, in the same method. Most of those were relaxed by a learned potential and then loosely by DFT, which in a few left the potential's cell as it was.", "The energies of the metals with a U, and of O₂, F₂ and Cl₂, each have a shift that is fitted to measured formation enthalpies.", "The formation energy is relative to Ni's fitted energy, Ti's fitted energy, black As (not its usual form) and O₂'s fitted energy.", "Our list of phases has no other structure of this formula, so none was compared.", "Its gap is called direct or indirect in the zone of the magnetic cell, which is twice as large as the crystal's primitive cell and folds its bands.", "In our tests on oxides, the gap in r²SCAN with a U missed measured ones by 0.5 eV on average, and was about as often too wide as too narrow.", "r²SCAN+U can choose the wrong magnetic order, or give one to a crystal that really has none."], "caution": "Some of these results are doubtful; see the notes after them.", "values": {"formation_energy_eV_per_atom": -1.795, "energy_above_hull_meV_per_atom": 169, "band_gap_eV": 0.16, "gap_is_direct": false, "least_direct_gap_eV": 0.18, "density_g_per_cm3": 5.08, "volume_Å3_per_atom": 10.08, "magnetic_order": "antiferromagnetic", "kind_of_order_is_decided_in_this_method": false, "net_moment_μB_per_formula_unit": 0.0, "dimensions_of_bonding": 3, "is_polar": false, "nearest_neighbours_Å": {"As–O": 1.83, "Ti–O": 1.96, "Ni–O": 2.08}, "neighbours": {"Ni": "6 O at 2.08 Å [NiO₆ octahedron, angles 87 to 93°]", "Ti": "6 O at 1.96 Å [TiO₆ octahedron, angles 79 to 96°]", "As": "6 O at 1.83 Å [AsO₆ octahedron, angles 85 to 93°]", "O": "1 As at 1.83 Å, 1 Ti at 1.96 Å and 1 Ni at 2.08 Å"}, "shortest_distances_of_other_pairs_Å": {"Ni–Ti": 3.57}, "lowest_mixture_of_other_formulas": [{"formula": "Ni3(AsO4)2", "space_group": "Cmce", "share_of_atoms": 0.361, "formation_energy_eV_per_atom": -1.414, "structure_is_from": "the Materials Project"}, {"formula": "TiO2", "space_group": "I4_1/amd", "share_of_atoms": 0.333, "formation_energy_eV_per_atom": -3.301, "structure_is_from": "the Materials Project"}, {"formula": "NiAs2O6", "space_group": "P-31m", "share_of_atoms": 0.25, "formation_energy_eV_per_atom": -1.414, "structure_is_from": "the Materials Project"}, {"formula": "O2", "share_of_atoms": 0.056}], "energy_above_that_mixture_meV_per_atom": 169}, "structure": {"cell": {"a": 4.959, "c": 8.515}, "sites": [["Ni", "2b", 0, 0, 0], ["Ti", "2c", "1/3", "2/3", 0.25], ["As", "2d", "2/3", "1/3", 0.25], ["O", "12i", 0.0194, 0.3619, 0.6326]], "relaxed_in": "r²SCAN+U (U = 2.4 eV on Ni and 1.4 eV on Ti)", "before_relaxation": {"source": "a calculated one from the Alexandria database", "space_group": "P-31c", "cell": {"a": 5.009, "c": 8.691}, "sites": [["Ni", "2b", 0, 0, 0], ["Ti", "2c", "1/3", "2/3", 0.25], ["As", "2d", "2/3", "1/3", 0.25], ["O", "12i", 0.017, 0.3606, 0.6335]]}}, "notes_on_the_results": {"notes": ["Through its 6 O, Ni shares corners with 6 Ti and 6 As. Through its 6 O, Ti shares edges with 3 As, and corners with 6 Ni. Through its 6 O, As shares edges with 3 Ti, and corners with 6 Ni.", "The TiO₂ in the mixture lies 8 meV per atom below its usual form, which is in space group P4_2/mnm (COD 9001681).", "The magnetic order is undecided, since the runs disagree on how the lowest states rank.", "In its magnetic order, a distortion strains the crystal by up to 2.2% and shifts atoms by up to 0.07 Å, which is averaged out in the structure that is given. Before that averaging, Ni has 6 O (2 at 2.04, 2 at 2.05 and 2 at 2.15 Å).", "Occupations of the d shells' natural orbitals, out of 1 for each spin, with U = 2.4 eV on Ni and 1.4 eV on Ti: Ni, majority 1.00 × 3, 0.99 × 2 and minority 1.00, 0.98, 0.95, 0.15, 0.12; Ti, majority 0.30 × 2, 0.17, 0.15 × 2 and minority 0.30, 0.29, 0.16, 0.14 × 2.", "The electrons with a U may settle in several states, and this is the lowest that a search found in this cell."]}, "run_times": {"relaxation_and_ground_state": ["The learned potential PET-OMat, first guess at the structure, which DFT may not use (18 atoms): 11 s on 4 vCPUs (AMD EPYC).", "r²SCAN+U single point, 10 runs: from 13 s (18 atoms, 75 k-points, spin-polarised) to 29 s (36 atoms, 16 k-points, spin-polarised, light settings) on 4 vCPUs (AMD EPYC), summing to 3.5 min.", "r²SCAN+U single point, 17 runs (spin-polarised): from 10 s (18 atoms, 196 k-points, light settings) to 2.5 min (36 atoms, 300 k-points) on 16 vCPUs, summing to 12 min.", "r²SCAN+U search for the lowest filling of the orbitals, 3 runs (spin-polarised, light settings): from 40 s to 70 s (both of those: 18 atoms, 18 k-points) on 4 vCPUs (AMD EPYC), summing to 2.7 min.", "r²SCAN+U relaxation, 8 runs (spin-polarised): from 27 s (18 atoms, 320 k-points, 6 steps) to 3.9 min (72 atoms, 64 k-points, 6 steps) on 16 vCPUs (AMD EPYC), summing to 12 min.", "r²SCAN+U single point with band energies, 2 runs (36 atoms, 300 k-points, spin-polarised): 79 s (bands at 139 k-points) and 90 s (bands at 45 k-points) on 16 vCPUs (AMD EPYC).", "Together these used 7.7 vCPU-hours."]}}